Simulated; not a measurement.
{"material": "amorphous SiO₂/largely crystalline HfO₂ with an oxide layer of 50% Ag and 50% Lu, at 10.9×10¹⁴ cations/cm²", "family": "thinner and thicker dipole layers between amorphous silica and largely crystalline hafnia", "design": {"dopant": "Lu", "codopant": "Ag", "share": 50, "cations": 12}, "added_cations_1e14_per_cm2": {"Ag": 5.44, "Lu": 5.44}, "method": "Learned potentials made this structure. NEP89 quenched the two films, and PET-MAD relaxed them, and then, with every mass set to 25 u, melted the middle of the stack at 5000 K, held it at 3200 K for 4.5 ps, cooled it to 1400 K in 9 ps and then to 100 K, and relaxed it. r²SCAN at 500 eV (PAW, Γ point, dipole correction) then relaxed it for up to 12 steps, towards 0.12 eV/Å. Atoms tagged 0 stayed where the potentials put them, and those tagged 2 moved as one body. The undoped stacks' and crystalline oxides' values were calculated beforehand in the DFT code, with the same PAW files. A threshold shift is the vacuum step of a blank, which is the same stack with a layer of HfO₂, less this stack's. The blank's layer has as many cations as this one. What HSE06 adds to the blank is taken from a blank with eight. No cell was tested for whether bonds still join the silica to the hafnia.", "check_against_measurements": "At this dose the method failed its check. With La, Al and Y, mean shifts from the blank were 0.37 V off, where predicting no shift gives 0.29, though the three came out in the measured order. From the stack with no layer, which wasn't the check's zero, they were 0.20 V off. The measured values were interpolated or scaled from other doses, and the other elements and quantities are unchecked at this one. No measured shift was compared for Ag. No measured shift was compared for Lu.", "limits": "There is no silicon channel, gate metal or fixed charge, and the layer was put at the interface by hand. The potentials have no explicit long-range electrostatics. PET-MAD's energies favour large dipoles more than r²SCAN's do, so it probably exaggerates differences between layers. The slab's free faces can set its gap. The melt's height is fixed by an assumed volume for each oxide, which the added thickness mostly repeats.", "note": "This is one small glass. Its step scatters from glass to glass by 0.6 to 1.2 V, depending on the layer, so only the mean of many is a prediction. A state's shares are as the DFT code divides it among the atoms, and another division would give other shares.", "zero_of_the_shifts": "The blank only adds HfO₂ to HfO₂, which should shift nothing, yet its vacuum step lies 0.41 ± 0.05 V from that of the stack with no layer, for an unknown cause. So the zero of these shifts is unsure by about that much, and those from the blank were mostly more negative than the measured ones.", "threshold_shift_of_all_cells_V": {"mean": -1.001, "standard_error": 0.092, "cells": 122, "mean_from_the_stack_with_no_layer": -0.573}, "r2SCAN": {"vacuum_step_hafnia_less_silica_eV": -0.69, "slab_gap_eV": 2.912, "highest_filled_state_shares": {"O": 0.39, "Si": 0.0, "Hf": 0.02, "Ag": 0.57, "Lu": 0.02}, "lowest_empty_state_shares": {"O": 0.5, "Si": 0.02, "Hf": 0.1, "Ag": 0.26, "Lu": 0.12}, "threshold_shift_V": -1.087, "largest_force_left_eV_per_angstrom": 0.085, "dopants": {"Ag": {"effective_coordination_number": 2.46, "oxygen_bond_angstrom": 2.167, "share_of_its_oxygens_on_Si": 0.6, "share_of_its_oxygens_on_Hf": 0.33}, "Lu": {"effective_coordination_number": 4.94, "oxygen_bond_angstrom": 2.167, "share_of_its_oxygens_on_Si": 0.59, "share_of_its_oxygens_on_Hf": 0.32}}, "Si_O_Si_bridges": 42, "oxygens_on_one_Si": 12, "O_O_bonds": 0}, "structure_from_the_learned_potentials": {"cell_angstrom": [10.5, 10.5, 30.0], "elements": "O Si O Si O O O O O O Si O Si O O O O Si O Si O O O Si O O Si O O O O Si Si Si O O Si O Si O O O O O O O Si Si Si O Si O Si Si O Si O O O O Si O Si Si O O O O O O Si O O Hf O O O O O O O Hf O O Hf O O Hf Hf Hf Hf O O O O O Hf O O O O O Hf O Hf Hf Hf O Hf O Hf Hf O O O Hf O Hf Hf O O O O Hf O O O O O O Hf O O Hf O O Hf O O Hf Hf O O O O Ag Ag Lu O O Lu Lu Ag O Lu O O Ag O O O Lu Ag O Ag O O Lu", "tags": "100011000101101101011011100110011111000111001110001001111000010000000100112112122211122211122211212112212121122112112112212212222112221121122211111111111111111111111111", "positions_angstrom": [[1.16, 2.921, 10.679], [8.499, 0.38, 6.601], [6.005, 5.307, 8.193], [9.253, 5.872, 7.136], [6.849, 0.187, 14.134], [7.036, 3.495, 9.986], [2.183, 1.842, 8.382], [8.112, 10.235, 8.044], [0.698, 2.908, 6.461], [6.204, 9.01, 9.502], [9.8, 2.844, 7.308], [9.502, 5.361, 10.769], [1.022, 1.82, 9.53], [5.594, 0.103, 7.575], [3.209, 3.382, 12.288], [7.958, 1.743, 12.131], [1.512, 9.627, 8.05], [6.721, 8.287, 10.877], [10.091, 1.973, 8.645], [9.027, 6.745, 10.047], [4.535, 4.224, 10.118], [7.318, 10.379, 5.589], [6.668, 1.004, 9.922], [4.59, 3.947, 11.74], [7.689, 9.286, 11.651], [7.854, 5.862, 6.304], [1.434, 7.113, 6.287], [8.221, 2.244, 14.861], [2.661, 8.687, 10.042], [1.994, 0.681, 6.021], [9.397, 4.352, 7.675], [2.078, 9.798, 11.137], [8.46, 6.559, 14.169], [1.601, 3.389, 12.201], [5.335, 7.362, 14.493], [5.541, 7.758, 11.89], [5.011, 2.874, 6.386], [5.503, 6.865, 6.086], [4.252, 7.87, 6.094], [7.454, 6.916, 10.408], [1.064, 9.298, 12.296], [1.123, 0.391, 10.29], [9.069, 6.907, 8.399], [4.816, 9.271, 5.378], [9.929, 7.912, 10.657], [7.211, 6.049, 13.271], [6.896, 2.208, 11.013], [2.5, 8.381, 8.442], [2.096, 2.129, 6.777], [8.59, 2.023, 6.579], [5.705, 6.633, 13.07], [5.71, 4.23, 5.805], [5.738, 3.947, 9.069], [10.029, 5.225, 12.316], [8.781, 5.71, 15.49], [8.144, 1.137, 13.688], [1.129, 4.942, 12.279], [1.685, 7.072, 7.906], [0.053, 6.23, 6.168], [9.991, 10.393, 6.295], [1.025, 9.971, 6.52], [4.895, 5.291, 12.596], [6.66, 10.376, 8.756], [6.28, 5.552, 6.592], [3.852, 8.416, 7.56], [5.303, 1.534, 5.504], [3.381, 3.003, 6.352], [5.571, 2.79, 7.931], [1.128, 8.597, 5.692], [1.084, 2.491, 13.426], [5.718, 0.02, 5.951], [2.946, 6.941, 5.601], [0.958, 2.574, 20.158], [8.115, 9.313, 19.116], [6.394, 9.214, 22.802], [2.914, 1.27, 15.48], [8.126, 0.101, 20.951], [6.391, 3.968, 22.804], [6.298, 2.855, 18.941], [8.144, 3.642, 24.615], [8.143, 8.893, 24.615], [4.642, 5.082, 23.097], [8.204, 7.853, 20.629], [1.206, 0.11, 20.975], [9.86, 1.33, 20.547], [9.892, 9.216, 22.799], [1.15, 1.199, 24.562], [8.142, 10.33, 23.089], [1.235, 4.221, 18.985], [2.875, 1.468, 20.332], [7.992, 4.116, 19.031], [9.896, 1.241, 22.608], [4.644, 1.199, 24.561], [2.89, 3.969, 22.804], [9.754, 6.681, 13.113], [2.992, 2.838, 18.641], [4.644, 10.329, 23.09], [4.518, 0.095, 20.768], [1.141, 3.639, 24.622], [1.024, 3.882, 16.935], [6.416, 8.067, 18.905], [6.393, 6.492, 22.612], [2.892, 7.745, 24.194], [4.659, 7.847, 20.667], [2.892, 2.492, 24.189], [4.672, 4.105, 19.176], [9.893, 2.495, 24.19], [6.377, 5.396, 18.94], [1.106, 9.238, 19.435], [1.138, 8.892, 24.616], [1.143, 5.08, 23.097], [9.886, 6.622, 20.514], [4.535, 2.618, 20.658], [2.895, 1.246, 22.602], [6.422, 0.088, 19.037], [2.916, 6.742, 20.49], [4.638, 3.64, 24.618], [6.434, 6.726, 20.487], [4.782, 9.228, 19.11], [9.896, 3.964, 22.803], [8.136, 1.202, 24.559], [1.186, 5.32, 20.903], [1.149, 6.452, 24.566], [1.141, 10.332, 23.089], [9.932, 0.044, 19.025], [2.897, 6.495, 22.61], [2.891, 9.22, 22.807], [9.892, 6.491, 22.612], [8.145, 6.451, 24.568], [8.331, 2.588, 20.35], [6.364, 1.484, 20.441], [6.391, 1.242, 22.603], [4.644, 8.889, 24.615], [6.394, 7.743, 24.194], [2.904, 5.396, 18.941], [8.13, 5.342, 20.94], [9.893, 7.748, 24.191], [4.642, 5.331, 20.912], [1.142, 7.85, 20.864], [6.391, 2.494, 24.187], [8.145, 5.081, 23.095], [4.643, 6.449, 24.572], [2.599, 0.192, 18.715], [4.699, 4.061, 16.984], [4.819, 9.362, 16.987], [9.723, 9.74, 9.522], [6.54, 3.056, 16.128], [2.914, 3.075, 16.481], [8.561, 3.569, 17.285], [8.041, 9.324, 17.09], [9.49, 8.846, 12.622], [6.568, 9.111, 15.573], [9.448, 6.869, 17.13], [10.042, 7.987, 18.878], [1.483, 0.429, 13.79], [1.36, 9.5, 15.391], [2.828, 8.215, 18.909], [5.074, 0.105, 12.89], [3.104, 0.135, 12.06], [8.248, 8.134, 14.474], [9.901, 5.153, 19.041], [9.635, 3.727, 15.42], [9.952, 9.509, 16.198], [5.609, 2.677, 11.923], [5.071, 5.792, 15.889], [9.558, 0.289, 13.649], [9.348, 4.21, 13.314], [2.888, 10.076, 16.643]]}, "structure_after_r2SCAN": {"cell_angstrom": [10.5, 10.5, 30.0], "elements": "O Si O Si O O O O O O Si O Si O O O O Si O Si O O O Si O O Si O O O O Si Si Si O O Si O Si O O O O O O O Si Si Si O Si O Si Si O Si O O O O Si O Si Si O O O O O O Si O O Hf O O O O O O O Hf O O Hf O O Hf Hf Hf Hf O O O O O Hf O O O O O Hf O Hf Hf Hf O Hf O Hf Hf O O O Hf O Hf Hf O O O O Hf O O O O O O Hf O O Hf O O Hf O O Hf Hf O O O O Ag Ag Lu O O Lu Lu Ag O Lu O O Ag O O O Lu Ag O Ag O O Lu", "tags": "100011000101101101011011100110011111000111001110001001111000010000000100112112122211122211122211212112212121122112112112212212222112221121122211111111111111111111111111", "positions_angstrom": [[1.134, 2.746, 10.787], [8.499, 0.38, 6.601], [6.005, 5.307, 8.193], [9.253, 5.872, 7.136], [6.87, -0.002, 13.821], [7.049, 3.505, 9.953], [2.183, 1.842, 8.382], [8.112, 10.235, 8.044], [0.698, 2.908, 6.461], [6.278, 8.957, 9.447], [9.8, 2.844, 7.308], [9.638, 5.218, 10.531], [1.008, 1.758, 9.525], [5.594, 0.103, 7.575], [3.236, 3.216, 12.302], [8.017, 1.627, 11.919], [1.512, 9.627, 8.05], [6.828, 8.229, 10.8], [10.091, 1.973, 8.645], [9.118, 6.663, 10.005], [4.488, 4.126, 10.077], [7.318, 10.379, 5.589], [6.545, 1.01, 9.889], [4.554, 3.88, 11.696], [7.865, 9.218, 11.497], [7.854, 5.862, 6.304], [1.434, 7.113, 6.287], [8.205, 2.048, 14.586], [2.732, 8.659, 10.017], [1.994, 0.681, 6.021], [9.397, 4.352, 7.675], [2.089, 9.755, 11.06], [8.367, 6.295, 13.913], [1.629, 3.302, 12.258], [5.302, 7.247, 14.321], [5.613, 7.733, 11.778], [5.011, 2.874, 6.386], [5.503, 6.865, 6.086], [4.252, 7.87, 6.094], [7.56, 6.826, 10.425], [1.149, 9.147, 12.205], [1.076, 0.295, 10.225], [9.069, 6.907, 8.399], [4.816, 9.271, 5.378], [10.073, 7.786, 10.605], [7.092, 5.788, 13.059], [6.896, 2.207, 10.947], [2.5, 8.381, 8.442], [2.096, 2.129, 6.777], [8.59, 2.023, 6.579], [5.656, 6.545, 12.899], [5.71, 4.23, 5.805], [5.738, 3.947, 9.069], [10.077, 5.025, 12.087], [8.711, 5.38, 15.177], [8.162, 0.952, 13.422], [1.2, 4.866, 12.216], [1.685, 7.072, 7.906], [0.053, 6.23, 6.168], [9.991, 10.393, 6.295], [1.025, 9.971, 6.52], [4.707, 5.302, 12.446], [6.66, 10.376, 8.756], [6.28, 5.552, 6.592], [3.852, 8.416, 7.56], [5.303, 1.534, 5.504], [3.381, 3.003, 6.352], [5.571, 2.79, 7.931], [1.128, 8.597, 5.692], [1.174, 2.535, 13.624], [5.718, 0.02, 5.951], [2.946, 6.941, 5.601], [0.927, 2.29, 19.686], [8.084, 9.034, 18.712], [6.355, 8.916, 22.295], [2.914, 0.876, 15.178], [8.108, -0.193, 20.464], [6.353, 3.669, 22.296], [6.263, 2.574, 18.452], [8.106, 3.343, 24.107], [8.105, 8.594, 24.108], [4.603, 4.783, 22.59], [8.165, 7.543, 20.18], [1.163, -0.174, 20.489], [9.829, 1.067, 20.054], [9.854, 8.917, 22.291], [1.112, 0.901, 24.054], [8.104, 10.032, 22.581], [1.212, 3.934, 18.508], [2.83, 1.195, 19.844], [7.96, 3.815, 18.564], [9.857, 0.942, 22.1], [4.606, 0.901, 24.054], [2.851, 3.67, 22.297], [9.684, 6.422, 12.902], [2.94, 2.561, 18.136], [4.606, 10.031, 22.582], [4.476, -0.192, 20.311], [1.102, 3.341, 24.114], [1.0, 3.628, 16.487], [6.396, 7.791, 18.451], [6.354, 6.193, 22.105], [2.854, 7.447, 23.686], [4.614, 7.542, 20.187], [2.854, 2.194, 23.682], [4.629, 3.802, 18.669], [9.855, 2.196, 23.682], [6.34, 5.109, 18.407], [1.066, 8.961, 18.97], [1.1, 8.594, 24.108], [1.104, 4.781, 22.589], [9.849, 6.331, 20.029], [4.495, 2.33, 20.156], [2.857, 0.947, 22.094], [6.38, -0.191, 18.59], [2.879, 6.45, 19.981], [4.6, 3.341, 24.11], [6.394, 6.411, 19.98], [4.765, 8.951, 18.693], [9.857, 3.666, 22.295], [8.097, 0.904, 24.052], [1.169, 5.03, 20.407], [1.11, 6.153, 24.058], [1.103, 10.033, 22.581], [9.912, -0.222, 18.553], [2.859, 6.197, 22.102], [2.853, 8.921, 22.3], [9.854, 6.193, 22.104], [8.106, 6.153, 24.06], [8.275, 2.295, 19.896], [6.327, 1.219, 19.955], [6.352, 0.943, 22.096], [4.606, 8.59, 24.108], [6.355, 7.445, 23.686], [2.869, 5.122, 18.428], [8.085, 5.04, 20.44], [9.855, 7.449, 23.684], [4.609, 5.031, 20.4], [1.119, 7.558, 20.373], [6.352, 2.196, 23.68], [8.106, 4.783, 22.587], [4.604, 6.15, 24.064], [2.579, -0.096, 18.276], [4.646, 3.76, 16.492], [4.816, 9.091, 16.605], [9.657, 9.659, 9.542], [6.495, 2.871, 15.664], [2.853, 2.808, 15.917], [8.665, 3.166, 16.929], [8.037, 9.133, 16.71], [9.596, 8.634, 12.556], [6.541, 8.936, 15.26], [9.501, 6.6, 16.697], [9.987, 7.729, 18.445], [1.422, 0.316, 13.64], [1.294, 9.17, 14.992], [2.785, 7.933, 18.389], [4.996, 0.13, 12.786], [3.052, 0.201, 11.946], [8.181, 7.868, 14.215], [9.878, 4.881, 18.574], [9.716, 3.452, 15.073], [9.975, 9.291, 15.922], [5.674, 2.709, 11.93], [5.045, 5.618, 15.647], [9.61, 0.17, 13.412], [9.386, 3.898, 12.931], [2.847, 9.633, 16.282]]}, "run_times": ["melt and quench of 2 cells with the learned potential PET-MAD, 64 runs (168 atoms): 2,308 to 5,326 s each on 4 vCPUs (AMD EPYC, Intel Xeon).", "r²SCAN relaxation, 125 runs (168 atoms): 147 to 1,434 s each on 16 vCPUs (AMD EPYC, Intel Xeon).", "HSE06 single point, 4 runs (168 atoms): 546 to 1,213 s each on 16 vCPUs (AMD EPYC, Intel Xeon)."]}